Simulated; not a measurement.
{"formula": "Hf3Ni2Pd2As4", "space_group": "Pm", "property": "orbital make-up of the electronic states", "method": {"name": "r²SCAN, with Löwdin's projections of the states", "program": "our DFT code", "known_error": "In our tests on 61 crystals, our DFT code and VASP agreed within 0.05 eV on a centre and 1 point on a share nine times in ten, but another choice of orbitals often changes a share by 10 to 60% of itself, and typically moves a centre by 0.1 eV, or by 0.3 for an early metal's d and 0.7 for a metal's p."}, "notes": ["Our DFT code projects the states on free atoms' orbitals, made orthogonal by Löwdin's method, and our own script averages over energy, so counts and shares are approximate.", "A shell's centre is the mean energy of the middle 80% of its filled states, over all its element's atoms, and its marks are the means around their 10% and 90% points. Its count includes its share of the bonds, so a formally empty shell has one too.", "Energies are from the Fermi level, and states are counted down to −12 eV, or −17 for Hf 5d, As 4s and As 4p. A shell may have gaps between its marks, so its centre is a mean and needn't be a level. Weight in a distant band can pull a mark far out, and the centre too.", "Densities of states are of both spins, and are converged to about 5%, except beside narrow peaks and in dips. Those at the Fermi level are averaged over about 0.1 eV, so beside a steep edge they take in its tail.", "The rest of the states lies in shells that aren't named, such as most elements' outer s, or in no orbital, as between the atoms. Most metals' empty p shells aren't projected on, so their neighbours' counts and shares take in part of that weight.", "These states are calculated without spin–orbit coupling, which would split Hf 5d."], "structure": {"cell": {"a": 6.55, "b": 3.842, "c": 7.382, "beta": 90.92}, "sites": [["Hf", "1a", 0, 0, 0], ["Hf", "1a", 0.4873, 0, 0.8708], ["Hf", "1b", 0.5595, 0.5, 0.4837], ["Ni", "1a", 0.4062, 0, 0.233], ["Ni", "1b", 0.6441, 0.5, 0.1214], ["Pd", "1a", 0.8822, 0, 0.6113], ["Pd", "1b", 0.1839, 0.5, 0.7413], ["As", "1a", 0.277, 0, 0.5336], ["As", "1a", 0.7791, 0, 0.2869], ["As", "1b", 0.2746, 0.5, 0.0872], ["As", "1b", 0.7726, 0.5, 0.8185]], "relaxed_in": "r²SCAN", "starting_structure": "a calculated one from the Open Quantum Materials Database"}, "values": {"filled_shells": {"Hf 5d": {"electrons_per_atom": 3.1, "centre_eV": -3.38, "lower_mark_eV": null, "upper_mark_eV": -0.9}, "Ni 3d": {"electrons_per_atom": 8.9, "centre_eV": -2.41, "lower_mark_eV": -4.3, "upper_mark_eV": -1.1}, "Pd 4d": {"electrons_per_atom": 9.2, "centre_eV": -3.79, "lower_mark_eV": -5.6, "upper_mark_eV": -1.9}, "As 4s": {"electrons_per_atom": 1.5, "centre_eV": -12.31, "lower_mark_eV": -13.3, "upper_mark_eV": -7.8}, "As 4p": {"electrons_per_atom": 3.8, "centre_eV": -4.46, "lower_mark_eV": -6.7, "upper_mark_eV": -1.4}}, "states_at_the_fermi_level_per_eV_per_atom": 0.096, "mean_states_per_eV_per_atom_in_ranges_from_the_fermi_level": {"−1.5 to 0 eV": 0.51, "−0.3 to 0 eV": 0.14, "0 to 0.3 eV": 0.24, "0 to 1.5 eV": 0.46}, "shares_at_the_fermi_level_percent": {"Hf 5d": 41, "Ni 3d": 24, "As 4p": 20, "Pd 4d": 9, "As 4s": 1, "the rest": 5}, "states_at_the_fermi_level_per_eV_per_atom_of_its_element": {"Hf 5d": 0.14, "Ni 3d": 0.13, "Pd 4d": 0.046, "As 4s": 0.004, "As 4p": 0.052}}, "ground_state": {"method": "r²SCAN", "program": "our DFT code", "energy_above_hull_meV_per_atom": 1, "magnetic_order": "none"}, "notes_on_the_results": {"notes": ["Part of Hf 5d lies far down, among the s bands, which pull its lower mark down to −8.8 eV, so that isn't given as a value.", "Within 1.5 eV of the Fermi level the density of states, per eV and atom and averaged over about 0.1 eV, is highest (1.09) at −0.85 eV. It stays above half of that from −1.18 to −0.68 eV. Within 1.5 eV of the Fermi level it is lowest (0.093) at −0.05 eV."]}, "run_times": {"this_property": ["Our DFT code, r²SCAN single point with density of states (11 atoms, 270 k-points, 1,530-point k-mesh for the density of states): 2.9 min on 16 vCPUs (Intel Xeon)."]}}